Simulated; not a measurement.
{"material": "amorphous In₅₁Si₂₈Ga₂₁ oxide", "family": "amorphous oxide semiconductors", "design": {"base": "In", "second": "Ga", "second_percent": 21, "third": "Si", "third_percent": 28, "fourth": null, "fourth_percent": 0}, "nominal_atomic_percent": {"Ga": 7.95, "In": 19.32, "O": 62.12, "Si": 10.61}, "method": "One cell of this glass, which learned potentials quenched from the melt and DFT then relaxed. One cell's values scatter about the glass's. Springs kept the hot anions from pairing. So fast a quench leaves more disorder than a real glass has, and the composition may really crystallise or unmix. VASP then calculated the cells in r²SCAN+rVV10 at one k-point, without spin. A cell counts as relaxed if no force is over 0.15 eV/Å. A learned potential proposes how the ions follow a strain or a field, and directions in which it slides are pinned. That can leave one cell's modulus a fifth too high. The moduli are Voigt's averages, an upper bound. Neighbours are counted within 1.32 times the cation's usual distance to its three nearest anions, and their means are over the cations. The mean bond length averages each kind of bond's median. The formation energy is from the elements' crystals and molecules, whose runs had their own cutoff and k-meshes, with no correction. The electrons' responses are plain r²SCAN's. The spectrum is of independent electrons on a finer mesh, with the empty bands raised by HSE06's shift. Tauc's line is fitted where α is 30,000 to 200,000 per cm, and no gap is given where it ends well below the cells' lowest transitions. The index is at 633 nm, from ε∞ in a finite field, with that spectrum's dispersion.", "check_against_measurements": {"summary": "Against measurements on dense films and bulk glasses of oxides and oxynitrides, this method's mean error, and its root-mean-square error in a change, were: density 1% low and 5% (45 cases); Young's modulus 18% low and 21% (29 cases); index 1% high and 3% (34 cases); dielectric constant κ 3% low and 37% (76 cases); Tauc gap 13% low and 23% (31 cases, and 1 with no value). Over amorphous materials of all sorts, they were 1% high and 2% for 50 bond lengths, and 1% high and 13% for 53 coordination numbers. No formation energy or thermal conductivity was compared.", "properties": {"density": {"bar": "met", "least_change_taken_as_resolved": "12%"}, "Young's modulus": {"bar": "missed, with an error in a change of 21% (23% among films), against a bar of 11% and 64% for predicting no change", "least_change_taken_as_resolved": "26%"}, "refractive index": {"bar": "missed, with an error in a change of 4.1% among films, against a bar of 3.5% and 19% for predicting no change", "least_change_taken_as_resolved": "7%"}, "dielectric constant κ": {"bar": "missed, with an error in a change of 37% (45% among films), against a bar of 15% and 90% for predicting no change", "least_change_taken_as_resolved": "57%"}, "mean bond length": {"bar": "missed, with an error in a change of 2.7% among films, against a bar of 2% and 22% for predicting no change", "least_change_taken_as_resolved": "4%"}, "mean coordination number": {"bar": "missed, with an error in a change of 13% (15% among films), against a bar of 10% and 69% for predicting no change", "least_change_taken_as_resolved": "17%"}}}, "atoms_in_the_cell": {"Ga": 8, "In": 20, "O": 64, "Si": 11}, "density_g_per_cm3": 5.071, "youngs_modulus_gpa": 98.572, "mean_coordination": 4.949, "mean_bond_length_angstrom": 1.987, "formation_energy_ev_per_atom": -2.176, "static_dielectric_constant": 9.75, "refractive_index": 1.847, "tauc_gap_ev": 3.074, "bulk_modulus_gpa": 80.375, "shear_modulus_gpa": 38.041, "electronic_dielectric_constant": 3.299, "hse06_gap_between_levels_at_gamma_ev": 2.795, "failures": [], "structure_from_the_learned_potential": {"cubic_cell_side_angstrom": 11.135, "positions_angstrom": {"Ga": [[2.414, 0.827, 2.844], [5.615, 4.811, 0.726], [7.376, 5.122, 3.119], [4.58, 10.059, 3.046], [7.996, 6.487, 0.304], [0.864, 2.851, 9.241], [0.773, 5.884, 4.308], [1.148, 2.478, 5.398]], "In": [[0.011, 9.798, 8.276], [4.693, 1.245, 5.445], [7.372, 9.692, 0.986], [1.397, 0.532, 11.004], [7.654, 2.007, 4.192], [5.076, 1.254, 1.022], [2.865, 0.494, 7.559], [9.3, 1.063, 9.84], [6.633, 6.065, 8.739], [5.731, 2.566, 9.096], [2.372, 3.607, 1.198], [1.378, 8.995, 1.857], [6.725, 7.055, 5.657], [10.502, 0.236, 3.334], [4.773, 9.067, 7.263], [9.396, 8.052, 3.293], [1.805, 9.399, 5.102], [8.025, 9.405, 7.644], [9.163, 4.292, 10.102], [7.723, 4.139, 6.567]], "O": [[9.404, 0.031, 7.662], [5.452, 10.315, 1.441], [8.054, 4.03, 4.407], [2.732, 6.05, 6.983], [2.724, 9.911, 3.266], [3.891, 5.213, 4.739], [8.205, 2.155, 6.422], [6.066, 5.373, 6.735], [5.463, 3.015, 4.648], [5.808, 9.103, 3.947], [1.108, 4.475, 5.576], [1.148, 8.322, 9.066], [9.848, 8.334, 7.31], [4.241, 0.763, 3.351], [7.364, 1.179, 9.214], [5.142, 0.485, 10.143], [8.726, 2.647, 0.151], [8.556, 6.238, 9.69], [10.792, 10.845, 10.049], [10.9, 2.049, 6.504], [9.365, 0.421, 5.037], [0.661, 5.099, 2.669], [2.725, 1.896, 5.96], [8.542, 0.248, 0.704], [1.358, 5.901, 0.288], [5.279, 3.145, 11.07], [9.937, 5.404, 0.651], [3.444, 9.613, 8.73], [2.224, 9.686, 11.09], [1.163, 10.445, 6.712], [11.0, 7.465, 1.944], [3.288, 7.382, 10.264], [4.551, 7.57, 5.788], [7.74, 9.028, 5.578], [2.835, 7.503, 1.769], [1.693, 4.061, 8.233], [0.072, 6.03, 7.383], [6.106, 6.27, 10.765], [7.285, 9.753, 9.948], [6.2, 10.527, 7.79], [4.735, 1.66, 7.566], [10.172, 2.86, 9.019], [3.275, 3.359, 3.028], [8.336, 7.942, 1.305], [8.618, 6.087, 6.704], [6.84, 1.891, 2.054], [6.512, 7.893, 7.714], [3.715, 5.184, 0.668], [7.492, 4.968, 1.298], [10.471, 6.886, 4.998], [6.616, 0.302, 4.77], [1.01, 1.583, 3.791], [2.964, 1.439, 1.118], [0.031, 9.377, 3.77], [3.785, 10.397, 5.973], [7.715, 6.784, 3.834], [7.276, 3.988, 8.742], [8.249, 9.912, 3.151], [2.115, 7.189, 4.762], [1.785, 1.259, 9.088], [0.942, 2.842, 11.108], [0.809, 11.083, 1.802], [5.516, 4.805, 2.749], [9.26, 1.83, 2.717]], "Si": [[9.541, 1.184, 6.442], [8.324, 1.711, 1.388], [3.402, 6.476, 5.57], [2.514, 8.747, 9.771], [4.512, 4.036, 3.802], [7.138, 9.945, 4.37], [10.032, 6.849, 6.624], [1.397, 5.133, 7.124], [0.113, 5.958, 1.349], [6.402, 10.998, 9.352], [2.875, 6.574, 0.479]]}}, "structure_relaxed_by_dft": {"cubic_cell_side_angstrom": 11.11, "positions_angstrom": {"Ga": [[2.416, 0.818, 2.853], [5.596, 4.803, 0.728], [7.361, 5.109, 3.11], [4.585, 10.021, 3.061], [7.999, 6.483, 0.309], [0.854, 2.843, 9.218], [0.769, 5.859, 4.269], [1.144, 2.485, 5.375]], "In": [[0.013, 9.766, 8.272], [4.703, 1.247, 5.443], [7.369, 9.676, 0.981], [1.394, 0.522, 10.987], [7.667, 2.003, 4.182], [5.061, 1.246, 1.037], [2.851, 0.492, 7.539], [9.274, 1.058, 9.809], [6.6, 6.069, 8.725], [5.712, 2.574, 9.084], [2.326, 3.59, 1.242], [1.383, 8.957, 1.858], [6.685, 7.054, 5.627], [10.458, 0.235, 3.304], [4.759, 9.058, 7.238], [9.381, 8.039, 3.311], [1.8, 9.381, 5.092], [8.012, 9.372, 7.639], [9.12, 4.293, 10.044], [7.661, 4.133, 6.545]], "O": [[9.386, 0.029, 7.647], [5.45, 10.28, 1.447], [8.058, 4.025, 4.402], [2.711, 6.059, 6.969], [2.723, 9.878, 3.26], [3.872, 5.2, 4.735], [8.178, 2.16, 6.433], [6.017, 5.372, 6.715], [5.475, 3.021, 4.653], [5.83, 9.066, 3.957], [1.109, 4.464, 5.555], [1.155, 8.271, 9.027], [9.833, 8.303, 7.306], [4.255, 0.762, 3.342], [7.334, 1.186, 9.202], [5.121, 0.465, 10.133], [8.689, 2.662, 0.126], [8.534, 6.259, 9.647], [10.757, 10.799, 10.046], [10.886, 2.04, 6.501], [9.325, 0.457, 5.013], [0.685, 5.031, 2.626], [2.723, 1.876, 5.924], [8.524, 0.263, 0.7], [1.342, 5.916, 0.255], [5.28, 3.124, 11.059], [9.9, 5.405, 0.629], [3.433, 9.601, 8.707], [2.211, 9.643, 11.061], [1.163, 10.408, 6.707], [10.999, 7.409, 2.001], [3.306, 7.356, 10.231], [4.522, 7.572, 5.759], [7.772, 9.01, 5.562], [2.843, 7.466, 1.77], [1.715, 4.042, 8.212], [0.054, 5.988, 7.381], [6.081, 6.278, 10.746], [7.281, 9.728, 9.914], [6.191, 10.512, 7.753], [4.713, 1.675, 7.558], [10.138, 2.858, 8.974], [3.266, 3.33, 3.047], [8.354, 7.942, 1.312], [8.575, 6.071, 6.684], [6.83, 1.896, 2.064], [6.486, 7.882, 7.684], [3.686, 5.141, 0.658], [7.479, 4.949, 1.287], [10.443, 6.852, 4.99], [6.605, 0.309, 4.763], [0.993, 1.582, 3.768], [2.947, 1.434, 1.118], [0.022, 9.357, 3.784], [3.781, 10.375, 5.94], [7.705, 6.774, 3.822], [7.253, 3.995, 8.731], [8.255, 9.921, 3.138], [2.096, 7.174, 4.732], [1.762, 1.241, 9.068], [0.918, 2.83, 11.094], [0.793, 11.032, 1.793], [5.495, 4.807, 2.749], [9.27, 1.864, 2.689]], "Si": [[9.515, 1.193, 6.44], [8.31, 1.736, 1.377], [3.381, 6.471, 5.549], [2.517, 8.713, 9.74], [4.504, 4.027, 3.809], [7.153, 9.935, 4.368], [9.998, 6.818, 6.616], [1.392, 5.117, 7.11], [0.113, 5.928, 1.33], [6.378, 10.971, 9.323], [2.873, 6.547, 0.465]]}}, "run_times": ["melt and quench on the learned potential PET-MAD-S 1.6 (with VASP's single points, to correct its pressure), 6 runs (100 to 103 atoms): 3,604 to 4,716 s each on 16 vCPUs (AMD EPYC).", "r²SCAN+rVV10 relaxation in VASP, 6 runs (100 to 103 atoms): 1,018 to 5,728 s each on 16 vCPUs (AMD EPYC, Intel Xeon).", "r²SCAN response to a field in VASP, 4 runs (100 to 103 atoms): 907 to 2,732 s each on 16 vCPUs (AMD EPYC, Intel Xeon).", "r²SCAN+rVV10 force constants in VASP, 4 runs (100 to 103 atoms): 1,479 to 2,170 s each on 16 vCPUs (AMD EPYC, Intel Xeon).", "r²SCAN+rVV10 elastic constants in VASP, 6 runs (100 to 103 atoms): 1,911 to 3,216 s each on 16 vCPUs (AMD EPYC, Intel Xeon).", "HSE06 levels in VASP, 4 runs (100 to 103 atoms): 174 to 481 s each on 16 vCPUs (AMD EPYC, Intel Xeon).", "r²SCAN optical spectrum in VASP, 4 runs (100 to 103 atoms): 1,034 to 2,951 s each on 16 vCPUs (AMD EPYC, Intel Xeon)."]}